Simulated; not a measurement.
{"formula": "CsAg2TcCl8", "space_group": "P-1", "property": "band gap", "method": {"name": "HSE06, without phonons or spin–orbit coupling", "program": "dft", "known_error": "In our one test on a magnet of a 4d or 5d metal HSE06's gap was about 2 eV wider than the measured one, and in 44 magnetic insulators of 3d metals it missed by 0.7 eV on average."}, "notes": ["Whether the gap is direct is judged in the zone of the magnetic cell, which is twice as large as the crystal's primitive cell and folds its bands.", "The remaining notes are on the crystal's structure and ground state.", "r²SCAN+rVV10 can choose the wrong magnetic order, or give one to a crystal that really has none."], "values": {"band_gap_eV": 0.58, "gap_type": "indirect, but nearly direct", "least_direct_gap_eV": 0.6}, "structure": {"cell": {"a": 6.379, "b": 6.649, "c": 7.855, "alpha": 75.88, "beta": 85.89, "gamma": 90.63}, "sites": [["Cs", "1a", 0, 0, 0], ["Ag", "2i", 0.4408, 0.4886, 0.2111], ["Tc", "1g", 0, 0.5, 0.5], ["Cl", "2i", 0.0951, 0.5209, 0.7807], ["Cl", "2i", 0.2728, 0.7451, 0.373], ["Cl", "2i", 0.2344, 0.229, 0.4994], ["Cl", "2i", 0.4931, 0.2106, 0.0596]], "relaxed_in": "r²SCAN+rVV10", "starting_structure": "a calculated one from the Alexandria database"}, "ground_state": {"method": "r²SCAN+rVV10", "program": "dft", "energy_above_hull_meV_per_atom": 53, "band_gap_eV": 0.09, "magnetic_order": "antiferromagnetic"}, "run_times": {"this_property": ["HSE06 single point with band energies, 3 runs (24 atoms, 12 k-points, spin-polarised): from 46 s to 90 s (both of those: bands at 12 k-points) on 32 vCPUs, summing to 3.3 min.", "PBEsol+U single point, 6 runs (24 atoms, 8 k-points, spin-polarised): 19 to 41 s each on 4 vCPUs (Intel Xeon), summing to 2.8 min.", "PBEsol+U search for the lowest filling of the orbitals (24 atoms, 8 k-points, spin-polarised, light settings): 35 s on 4 vCPUs (Intel Xeon).", "Together these used 2.0 vCPU-hours."]}}